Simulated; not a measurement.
{"material": "Ta3S2", "space_group": "Aem2 (39)", "method": "Plane-wave PAW DFT in our DFT code, on a perfect, fully ordered crystal, which may really be disordered, or stable only at another pressure or temperature. The main method, r²SCAN, relaxed it at 0 K within its space group, and searched its primitive cell for a lower electronic or magnetic state. Its Fermi surface is in r²SCAN, PBEsol, LAK (the meta-GGA of Lebeda, Aschebrock and Kümmel), HSE06 and r²SCAN with spin–orbit coupling, all from that structure and any moments, with no further search. Spin–orbit coupling is left out unless it's named. The interpolated bands were cut into sheets at a row of energies, for a thermal mean at 295 K, and Chambers's formula was summed over the electrons' semiclassical orbits on them, without magnetic breakdown. Except in any section on phonons, the scattering isn't calculated. Every state is assumed to have either the same mean free path λ or the same relaxation time, whose size then cancels from the weak-field Hall coefficient. In r²SCAN with spin–orbit coupling the sheets are the program's coarser ones, since the run with the usual ones failed. The Hall tensors for assumed scattering in r²SCAN, PBEsol, LAK, HSE06 and r²SCAN with spin–orbit coupling, at 295 K, and any bands' parts of them, come instead from further runs, in which our own code summed the weak-field limit of Chambers's formula over the sheets' triangles, with no orbits. Those sheets were cut at the usual accuracy.", "definitions": "The Hall tensor R is that of E = (R B) × J, and is negative for electrons. Its mean is a third of its trace. The Hall density is 1/|eR|, from that mean, and counts the carriers only for a single round pocket. ρλ is the resistivity times an equal path, and its mean is that of the mean conductivity. The Hall mobility is the size of the mean R over the mean resistivity, so in an anisotropic metal it mixes directions. It's left out where the anisotropy is extreme, or puts it above the mobility for every choice of axes. The ballistic conductance is per area of the named plane. x lies along a, y in the plane of a and b, and z at right angles to both.", "tests": "Our tests, as shares of a Hall tensor's largest component (or of 0.5e-10 m³/C, if that is more), for assumed scattering: in the main method, finer meshes and sheets moved about 4,000 metals' tensors at 0 K by a median 0.3%, about one in 100 by over 10%, and the worst by 56%. Our own sum over the triangles stands in for the orbits where the usual sheets failed, where ρλ differs over tenfold between directions, or where the tensors at 0 and 295 K lie very far apart. In PBEsol, VASP with BoltzTraP2 repeated 131 cells of up to 8 atoms within a median 2.5% for equal paths and 5% for equal times, though a tenth were over about 20% off, and the worst 73%. The finer settings moved the mean transverse magnetoresistance at 100 T nm by a median 0.3% of itself and up to 20%, where it's over 0.001%. HSE06's k-mesh is twice as coarse as the others', and neither it nor the phonons' meshes were tested.", "lab_check": "Our Hall coefficients missed their lab check, which was fixed beforehand for equal paths. In 15 nonmagnetic compounds at room temperature, two of them silicides and none an aluminide, the main method's differed from the measured ones by a median 59%, with one sign wrong, and 5 of 14 elements' signs were wrong too. For equal times the compounds' differed by 57%, with no sign wrong. With the phonons' own scattering they differed by 39%, with no sign wrong, in the 14 that gave a value. Most of the measurements are of films or were read off figures, and three doubtful ones were left out. Other studies of three of our worst misses, which we looked for only afterwards, differ from those used by up to tenfold and lie nearer to ours, so these figures may overstate our errors up to twofold.", "series": ["The S–Ta system: Hall coefficients"], "doubts": ["Some of these results are doubtful; see the notes after them."], "with_the_phonons'_scattering": "Its phonons weren't calculated, so its stability is unchecked too.", "Hall_coefficient_at_295_K_for_assumed_scattering_1e-10_m3_C": {"r²SCAN": {"equal_mean_free_paths": {"field along a": 289.0, "field along b": 0.036, "field along c": -122.0, "mean": 55.9}, "equal_relaxation_times": {"field along a": 181.0, "field along b": -54.8, "field along c": -114.0, "mean": 4.05}}, "PBEsol": {"equal_mean_free_paths": {"field along a": 214.0, "field along b": 12.1, "field along c": -169.0, "mean": 19.1}, "equal_relaxation_times": {"field along a": 114.0, "field along b": -55.1, "field along c": -216.0, "mean": -52.4}}, "LAK": {"equal_mean_free_paths": {"field along a": 247.0, "field along b": 40.6, "field along c": -95.3, "mean": 64.1}, "equal_relaxation_times": {"field along a": 95.3, "field along b": -45.9, "field along c": -65.7, "mean": -5.46}}, "HSE06": {"equal_mean_free_paths": {"field along a": 725.0, "field along b": 72.5, "field along c": -326.0, "mean": 157.0}, "equal_relaxation_times": {"field along a": 389.0, "field along b": 95.0, "field along c": -276.0, "mean": 69.3}}, "r²SCAN with spin–orbit coupling": {"equal_mean_free_paths": {"field along a": 172.0, "field along b": 57.6, "field along c": -158.0, "mean": 24.0}, "equal_relaxation_times": {"field along a": 69.7, "field along b": 181.0, "field along c": -185.0, "mean": 21.9}}}, "its_mean_for_equal_paths": {"sign": "All 5 methods with a value have it positive, though they share that assumption.", "range_across_methods_1e-10_m3_C": 138.0, "as_percent_of_their_mean_size": 220.0, "equal_times_give_the_opposite_sign_in": ["PBEsol", "LAK"]}, "from_that_mean": {"r²SCAN": {"sign": "as of holes", "Hall_density_1e22_per_cm3": 0.112, "Hall_density_per_atom": 0.0205, "Hall_mobility_for_each_nm_of_path_cm2_V_s": 1.98}, "HSE06": {"sign": "as of holes", "Hall_density_1e22_per_cm3": 0.0397, "Hall_density_per_atom": 0.00728, "Hall_mobility_for_each_nm_of_path_cm2_V_s": 2.72}, "r²SCAN with spin–orbit coupling": {"sign": "as of holes", "Hall_density_1e22_per_cm3": 0.26, "Hall_density_per_atom": 0.0477, "Hall_mobility_for_each_nm_of_path_cm2_V_s": 0.709}}, "by_band_in_r²SCAN_for_equal_paths": {"about": "The bands near the Fermi level, upwards in energy, but for those with next to no part. Two that a screw axis sticks together on a face of the zone count as one.", "bands": [{"percent_of_the_conductivity": 0.0, "part_of_the_mean_Hall_coefficient_1e-10_m3_C": 0.049}, {"percent_of_the_conductivity": 49.4, "part_of_the_mean_Hall_coefficient_1e-10_m3_C": 196.0}, {"percent_of_the_conductivity": 50.6, "part_of_the_mean_Hall_coefficient_1e-10_m3_C": -140.0}]}, "magnetoresistance": {"about": "The rise of the resistivity in a field, in % and to no finer than 0.001, for equal paths. It depends only on the field times the path. A mean is over fields and currents along x, y and z. These values have no lab check.", "transverse_mean": {"r²SCAN": {"100 T nm": 5.5, "1000 T nm": 160.0}, "PBEsol": {"100 T nm": 5.0, "1000 T nm": 150.0}, "LAK": {"100 T nm": 5.4, "1000 T nm": 170.0}, "HSE06": {"100 T nm": 5.8, "1000 T nm": 220.0}, "r²SCAN with spin–orbit coupling": {"100 T nm": 7.3, "1000 T nm": 160.0}}, "longitudinal_mean": {"r²SCAN": {"100 T nm": 3.0, "1000 T nm": 38.0}, "PBEsol": {"100 T nm": 2.7, "1000 T nm": 38.0}, "LAK": {"100 T nm": 2.7, "1000 T nm": 29.0}, "HSE06": {"100 T nm": 2.4, "1000 T nm": 28.0}, "r²SCAN with spin–orbit coupling": {"100 T nm": 2.7, "1000 T nm": 27.0}}, "in_r²SCAN_at_100_T_nm": {"field along x": {"current along x": 0.77, "current along y": 4.9, "current along z": 1.8}, "field along y": {"current along x": 9.1, "current along y": 7.4, "current along z": 9.1}, "field along z": {"current along x": 1.7, "current along y": 6.2, "current along z": 0.92}}}, "Fermi_surface": {"r²SCAN": {"rho_lambda_1e-16_ohm_m2": {"along a": 196.0, "along b": 1200.0, "along c": 213.0, "mean": 282.0}, "mean_speed_1e5_m_s": 1.97, "ballistic_conductance_1e15_S_m2": {"(001)": 0.0301, "(100)": 0.0326, "(010)": 0.0109, "(110)": 0.0303, "(101)": 0.0328, "(011)": 0.0291, "(111)": 0.0319}}, "PBEsol": {"rho_lambda_1e-16_ohm_m2": {"along a": 155.0, "along b": 652.0, "along c": 176.0, "mean": 219.0}, "mean_speed_1e5_m_s": 2.03, "ballistic_conductance_1e15_S_m2": {"(001)": 0.0381, "(100)": 0.0417, "(010)": 0.0182, "(110)": 0.039, "(101)": 0.0411, "(011)": 0.0368, "(111)": 0.0399}}, "LAK": {"rho_lambda_1e-16_ohm_m2": {"along a": 272.0, "along b": 1480.0, "along c": 246.0, "mean": 356.0}, "mean_speed_1e5_m_s": 1.87, "ballistic_conductance_1e15_S_m2": {"(001)": 0.0255, "(100)": 0.0244, "(010)": 0.00883, "(110)": 0.0226, "(101)": 0.0263, "(011)": 0.0246, "(111)": 0.0255}}, "HSE06": {"rho_lambda_1e-16_ohm_m2": {"along a": 472.0, "along b": 2560.0, "along c": 374.0, "mean": 578.0}, "mean_speed_1e5_m_s": 2.03, "ballistic_conductance_1e15_S_m2": {"(001)": 0.0168, "(100)": 0.0146, "(010)": 0.00556, "(110)": 0.0135, "(101)": 0.0163, "(011)": 0.0161, "(111)": 0.0158}}, "r²SCAN with spin–orbit coupling": {"rho_lambda_1e-16_ohm_m2": {"along a": 234.0, "along b": 888.0, "along c": 288.0, "mean": 338.0}, "mean_speed_1e5_m_s": 1.99, "ballistic_conductance_1e15_S_m2": {"(001)": 0.0234, "(100)": 0.0271, "(010)": 0.0119, "(110)": 0.0257, "(101)": 0.0261, "(011)": 0.0228, "(111)": 0.0255}}}, "at_0_K": {"Hall_coefficient_1e-10_m3_C": {"r²SCAN": {"equal_mean_free_paths": {"field along a": 720.0, "field along b": 128.0, "field along c": -28.8, "mean": 273.0}, "equal_relaxation_times": {"field along a": 541.0, "field along b": -275.0, "field along c": -197.0, "mean": 22.9}}, "PBEsol": {"equal_mean_free_paths": {"field along a": 301.0, "field along b": 67.2, "field along c": -163.0, "mean": 68.3}, "equal_relaxation_times": {"field along a": 208.0, "field along b": -50.1, "field along c": -271.0, "mean": -37.5}}, "LAK": {"equal_mean_free_paths": {"field along a": 1150.0, "field along b": 7.11, "field along c": -203.0, "mean": 317.0}, "equal_relaxation_times": {"field along a": 729.0, "field along b": -614.0, "field along c": -989.0, "mean": -291.0}}, "HSE06": {"equal_mean_free_paths": {"field along a": 1570.0, "field along b": 3090.0, "field along c": -5520.0, "mean": -286.0}, "equal_relaxation_times": {"field along a": 5960.0, "field along b": 6930.0, "field along c": -1140.0, "mean": 3910.0}}, "r²SCAN with spin–orbit coupling": {"equal_mean_free_paths": {"field along a": 532.0, "field along b": 405.0, "field along c": -3.06, "mean": 311.0}, "equal_relaxation_times": {"field along a": 132.0, "field along b": 729.0, "field along c": -329.0, "mean": 177.0}}}, "largest_change_of_a_component_with_finer_meshes_and_sheets_in_r²SCAN": {"equal_mean_free_paths": {"1e-10_m3_C": 0.7, "percent_of_the_largest_component": 0.1}, "equal_relaxation_times": {"1e-10_m3_C": 1.3, "percent_of_the_largest_component": 0.2}}}, "copper_calculated_likewise": {"Hall_coefficient_at_295_K_1e-10_m3_C": {"with_the_phonons'_scattering": {"r²SCAN": -0.399, "PBEsol": -0.389, "RPBE": -0.477}, "equal_mean_free_paths": {"r²SCAN": -0.357, "PBEsol": -0.358, "LAK": -0.35, "HSE06": -0.375}, "equal_relaxation_times": {"r²SCAN": -0.452, "PBEsol": -0.453, "LAK": -0.444, "HSE06": -0.472}}, "transverse_magnetoresistance_at_100_T_nm_percent": {"r²SCAN": 0.027, "PBEsol": 0.027, "LAK": 0.027, "HSE06": 0.028}}, "structure_in_r²SCAN": {"conventional_cell": {"lengths_A": [7.4977, 17.3276, 5.6454], "angles_deg": [90.0, 90.0, 90.0]}, "primitive_vectors_A": [[7.4977, 0.0, 0.0], [0.0, 8.6638, 2.8227], [0.0, -8.6638, 2.8227]], "fractional_sites": [["Ta", 0.0055, 0.2501, 0.7501], ["Ta", 0.9945, 0.7501, 0.2501], ["Ta", 0.3424, 0.5173, 0.0173], ["Ta", 0.6576, 0.0173, 0.5173], ["Ta", 0.1045, 0.3599, 0.1435], ["Ta", 0.8955, 0.1435, 0.3599], ["Ta", 0.1045, 0.6435, 0.8599], ["Ta", 0.8955, 0.8599, 0.6435], ["Ta", 0.2803, 0.9116, 0.5777], ["Ta", 0.7197, 0.5777, 0.9116], ["Ta", 0.2803, 0.0777, 0.4116], ["Ta", 0.7197, 0.4116, 0.0777], ["S", 0.1717, 0.9185, 0.836], ["S", 0.8283, 0.836, 0.9185], ["S", 0.1717, 0.336, 0.4185], ["S", 0.8283, 0.4185, 0.336], ["S", 0.4154, 0.4922, 0.2578], ["S", 0.5846, 0.2578, 0.4922], ["S", 0.4154, 0.7578, 0.9922], ["S", 0.5846, 0.9922, 0.7578]]}, "notes_on_the_results": {"doubts": ["In r²SCAN, PBEsol, LAK, HSE06 and r²SCAN with spin–orbit coupling its Fermi surface is small, so a slight shift of its bands or slight doping could change these values greatly.", "In HSE06 the program warned that its bands' small overlap may be far off, and that it may really have a gap.", "In r²SCAN its bands' parts of the mean Hall coefficient for equal paths nearly cancel, so unequal scattering could change even its sign.", "In r²SCAN its ρλ differs 6.1-fold between directions, so a polycrystal's Hall coefficient can lie far from this mean.", "In LAK and r²SCAN with spin–orbit coupling the Hall tensor's terms change sharply with energy, which our row of energies may not resolve, so at 295 K it may be 10% off or more."]}, "run_times": ["relaxation of the crystal in our DFT code, with no result as it ran out of memory: 834 s on 32 vCPUs (Intel Xeon).", "r²SCAN relaxation of the crystal, with a search for lower electronic states, in our DFT code (20 atoms): 1,718 s on 60 vCPUs (Intel Xeon).", "r²SCAN Fermi sheets at 295 K, with their orbits in a magnetic field, in our DFT code (20 atoms): 137 s on 16 vCPUs (AMD EPYC).", "r²SCAN Fermi sheets at 0 K, with their orbits in a magnetic field, in our DFT code, 2 runs (20 atoms): 279 to 341 s each on 16 vCPUs (AMD EPYC, Intel Xeon).", "PBEsol Fermi sheets at 295 K, with their orbits in a magnetic field, in our DFT code (20 atoms): 152 s on 16 vCPUs (AMD EPYC).", "PBEsol Fermi sheets at 0 K, with their orbits in a magnetic field, in our DFT code (20 atoms): 187 s on 16 vCPUs (AMD EPYC 9755).", "LAK Fermi sheets at 295 K, with their orbits in a magnetic field, in our DFT code (20 atoms): 252 s on 16 vCPUs (AMD EPYC).", "LAK Fermi sheets at 0 K, with their orbits in a magnetic field, in our DFT code (20 atoms): 147 s on 16 vCPUs (AMD EPYC).", "HSE06 Fermi sheets at 295 K, with their orbits in a magnetic field, in our DFT code (20 atoms): 1,529 s on 16 vCPUs (Intel Xeon).", "HSE06 Fermi sheets at 0 K, with their orbits in a magnetic field, in our DFT code (20 atoms): 874 s on 16 vCPUs (AMD EPYC 9755).", "r²SCAN with spin–orbit coupling Fermi sheets at 295 K, with their orbits in a magnetic field, in our DFT code, in which at least one calculation stopped for want of memory, 2 runs: 442 to 686 s each on 16 vCPUs (AMD EPYC, AMD EPYC 9755).", "r²SCAN with spin–orbit coupling Fermi sheets at 295 K, with their orbits in a magnetic field, in our DFT code (20 atoms): 500 s on 32 vCPUs (AMD EPYC 9755).", "r²SCAN with spin–orbit coupling Fermi sheets at 0 K, with their orbits in a magnetic field, in our DFT code, in which at least one calculation stopped for want of memory: 473 s on 16 vCPUs (Intel Xeon).", "r²SCAN with spin–orbit coupling Fermi sheets at 0 K, with their orbits in a magnetic field, in our DFT code (20 atoms): 565 s on 32 vCPUs (AMD EPYC 9755).", "r²SCAN Fermi sheets at 295 K, for the sum over their triangles, in our DFT code (20 atoms): 424 s on 16 vCPUs (Intel Xeon).", "PBEsol Fermi sheets at 295 K, for the sum over their triangles, in our DFT code (20 atoms): 511 s on 16 vCPUs (Intel Xeon).", "LAK Fermi sheets at 295 K, for the sum over their triangles, in our DFT code (20 atoms): 364 s on 16 vCPUs (AMD EPYC).", "HSE06 Fermi sheets at 295 K, for the sum over their triangles, in our DFT code (20 atoms): 1,614 s on 16 vCPUs (Intel Xeon).", "r²SCAN with spin–orbit coupling Fermi sheets at 295 K, for the sum over their triangles, in our DFT code, in which at least one calculation stopped for want of memory: 1,059 s on 16 vCPUs (Intel Xeon).", "r²SCAN with spin–orbit coupling Fermi sheets at 295 K, for the sum over their triangles, in our DFT code, in which at least one calculation stopped for want of memory (20 atoms): 1,638 s on 32 vCPUs (Intel Xeon).", "r²SCAN with spin–orbit coupling Fermi sheets at 295 K, for the sum over their triangles, in our DFT code (20 atoms): 2,721 s on 32 vCPUs (Intel Xeon)."]}